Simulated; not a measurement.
{"material": "amorphous SiO₂/largely crystalline HfO₂ with an oxide layer of 75% Be and 25% Ti", "family": "dipole layers between amorphous silica and largely crystalline hafnia", "design": {"dopant": "Ti", "codopant": "Be", "share": 75}, "added_cations_1e14_per_cm2": {"Be": 5.44, "Ti": 1.81}, "method": "Learned potentials made this structure. NEP89 quenched the two films, and PET-MAD relaxed them, and then, with every mass set to 25 u, melted the middle of the stack at 5000 K, held it at 3200 K for 4.5 ps, cooled it to 1400 K in 9 ps and then to 100 K, and relaxed it. r²SCAN at 500 eV (PAW, Γ point, dipole correction) then relaxed it for up to 12 steps, towards 0.12 eV/Å. Atoms tagged 0 stayed where the potentials put them, and those tagged 2 moved as one body. The undoped stacks' and crystalline oxides' values were calculated beforehand in the DFT code, with the same PAW files. A threshold shift is the vacuum step of a blank, which is the same stack with a layer of HfO₂, less this stack's.", "check_against_measurements": "This method missed its check: for six elements, differences between mean shifts were 0.32 V off, where 0.25 was allowed and predicting no change gives 0.44. That supports a large change's direction, and not its size. The other quantities are unchecked. No measured shift was compared for Be. Measured with Ti alone, in other stacks: about +0.25 V for 1 nm of its oxide (Maeng et al., Applied Physics Letters 96, 082905, 2010).", "limits": "There is no silicon channel, gate metal or fixed charge, and the layer was put at the interface by hand. The potentials have no explicit long-range electrostatics. PET-MAD's energies favour large dipoles more than r²SCAN's do, so it probably exaggerates differences between layers. The slab's free faces can set its gap. The melt's height is fixed by an assumed volume for each oxide, which the added thickness mostly repeats.", "note": "This is one small glass. Its step scatters from glass to glass by 0.6 to 1.2 V, depending on the layer, so only the mean of many is a prediction. A state's shares are as the DFT code divides it among the atoms, and another division would give other shares.", "zero_of_the_shifts": "The blank only adds HfO₂ to HfO₂, which should shift nothing, yet its vacuum step lies 0.26 ± 0.05 V from that of the stack with no layer, for an unknown cause. So the zero of these shifts is unsure by about that much, and those from the blank were mostly more negative than the measured ones.", "threshold_shift_of_all_cells_V": {"mean": 0.125, "standard_error": 0.074, "cells": 128, "mean_from_the_stack_with_no_layer": 0.389}, "r2SCAN": {"vacuum_step_hafnia_less_silica_eV": -1.558, "slab_gap_eV": 3.716, "highest_filled_state_shares": {"Si": 0.0, "O": 0.93, "Hf": 0.07, "Be": 0.0, "Ti": 0.0}, "lowest_empty_state_shares": {"Si": 0.01, "O": 0.22, "Hf": 0.04, "Be": 0.0, "Ti": 0.73}, "threshold_shift_V": 0.078, "largest_force_left_eV_per_angstrom": 0.119, "dopants": {"Be": {"effective_coordination_number": 3.04, "oxygen_bond_angstrom": 1.551, "share_of_its_oxygens_on_Si": 0.56, "share_of_its_oxygens_on_Hf": 0.62}, "Ti": {"effective_coordination_number": 3.98, "oxygen_bond_angstrom": 1.824, "share_of_its_oxygens_on_Si": 0.62, "share_of_its_oxygens_on_Hf": 0.25}}, "Si_O_Si_bridges": 37, "oxygens_on_one_Si": 22, "O_O_bonds": 0}, "structure_from_the_learned_potentials": {"cell_angstrom": [10.5, 10.5, 28.0], "elements": "Si O Si O O O O O O Si O O Si O O O Si O O O Si O O O Si O O O O O Si O Si Si Si Si Si Si O O O O O Si Si O O O Si O O Si O Si Si O O Si O Si O O O O Si O O O O O Si O O Hf O O O O O O O O Hf Hf O Hf O O Hf O O O O O O O O O Hf Hf Hf Hf Hf Hf Hf O Hf O O O O O Hf Hf Hf Hf O O O Hf O O O Hf O O O Hf O O O O O Hf Hf O O O O Hf O Hf O O Be Be Be Ti O O Be O O O Be O O O O O Ti Be", "tags": "001010011000010001111111000001010000111000110110110101100110010001101110211221221112112121212112221212111221111211212211222211222212122112121221111111111111111111", "positions_angstrom": [[4.132, 8.754, 5.977], [2.688, 8.373, 5.275], [8.319, 9.8, 12.99], [7.721, 10.191, 6.338], [9.168, 8.864, 12.033], [3.812, 10.216, 6.585], [1.936, 1.716, 6.096], [4.151, 2.827, 10.26], [4.179, 0.053, 10.241], [5.612, 3.394, 6.689], [0.353, 2.418, 8.185], [10.269, 0.332, 6.691], [8.254, 7.881, 8.512], [9.114, 2.606, 10.428], [8.756, 3.938, 7.948], [3.432, 5.638, 8.395], [9.342, 2.672, 8.779], [2.118, 1.51, 10.95], [5.662, 8.501, 10.854], [6.594, 2.361, 10.632], [4.157, 9.05, 10.835], [5.962, 4.92, 10.335], [7.853, 3.153, 12.855], [1.406, 6.255, 9.985], [0.407, 1.832, 6.647], [3.043, 1.366, 8.365], [9.001, 9.326, 8.495], [4.945, 4.82, 6.266], [0.233, 7.231, 5.597], [3.451, 9.158, 12.32], [9.237, 6.753, 6.035], [3.315, 7.994, 9.895], [8.638, 3.799, 6.321], [2.546, 6.866, 9.02], [3.883, 5.871, 6.84], [1.753, 7.31, 6.123], [0.922, 5.69, 11.41], [7.12, 3.126, 14.342], [2.365, 10.182, 17.426], [9.83, 2.774, 5.82], [2.514, 5.866, 5.945], [5.71, 3.415, 8.293], [0.308, 1.092, 15.696], [2.967, 9.604, 13.79], [7.04, 8.724, 6.119], [0.243, 1.689, 13.083], [3.425, 5.733, 14.504], [8.46, 1.379, 8.301], [5.614, 3.422, 9.898], [7.883, 0.641, 12.146], [4.424, 7.41, 6.865], [10.121, 5.685, 15.683], [5.634, 8.903, 5.315], [0.325, 0.524, 14.167], [7.918, 2.163, 11.519], [9.16, 6.843, 7.658], [8.917, 5.226, 5.607], [3.376, 1.428, 9.948], [8.096, 7.353, 10.031], [3.354, 1.25, 6.796], [6.888, 8.104, 7.641], [7.536, 6.398, 12.775], [7.098, 3.296, 6.024], [4.581, 2.198, 6.285], [8.854, 0.055, 7.451], [3.576, 0.515, 14.325], [5.586, 2.559, 14.246], [1.863, 7.658, 7.742], [1.354, 9.848, 13.822], [0.695, 4.103, 11.341], [3.844, 7.004, 15.402], [8.114, 7.74, 5.372], [9.2, 1.557, 22.67], [6.873, 1.477, 17.447], [8.185, 5.251, 19.003], [6.391, 1.555, 22.721], [9.201, 5.059, 22.668], [8.145, 8.548, 19.076], [1.461, 3.306, 20.909], [3.956, 8.556, 22.672], [5.439, 7.069, 15.505], [10.412, 1.516, 18.546], [4.393, 6.927, 18.68], [10.495, 10.304, 22.297], [8.013, 3.088, 17.839], [4.261, 3.209, 18.491], [3.951, 1.562, 22.666], [5.491, 5.272, 18.343], [7.828, 1.557, 21.198], [5.262, 8.656, 18.405], [3.992, 6.805, 20.712], [7.868, 6.779, 16.739], [9.206, 8.558, 22.671], [4.668, 6.44, 12.317], [7.103, 4.64, 15.029], [3.948, 5.06, 22.672], [6.39, 5.055, 22.722], [3.986, 3.313, 20.712], [7.131, 4.771, 17.168], [5.245, 6.806, 22.297], [7.251, 7.056, 14.771], [2.579, 5.057, 21.196], [9.76, 3.628, 18.632], [9.265, 6.991, 18.447], [6.217, 6.631, 11.257], [6.711, 3.306, 20.908], [10.498, 6.806, 22.293], [9.345, 6.293, 14.413], [7.334, 8.887, 13.938], [7.824, 1.095, 19.17], [0.163, 8.763, 18.438], [9.237, 3.305, 20.714], [1.61, 5.424, 17.503], [1.519, 1.558, 17.324], [7.828, 5.057, 21.197], [4.15, 10.293, 18.528], [9.24, 10.305, 20.713], [1.141, 5.057, 22.719], [9.344, 4.623, 16.622], [9.253, 10.254, 18.632], [1.14, 1.555, 22.725], [6.397, 8.558, 22.723], [6.714, 10.305, 20.905], [5.24, 3.307, 22.295], [1.086, 5.052, 15.346], [8.355, 0.1, 16.845], [6.716, 6.808, 20.911], [5.248, 10.305, 22.296], [1.464, 10.307, 20.909], [3.99, 10.303, 20.714], [1.064, 3.529, 17.599], [9.24, 6.808, 20.711], [3.238, 6.727, 16.919], [2.583, 8.558, 21.197], [2.577, 1.557, 21.198], [3.256, 2.543, 16.634], [2.985, 5.033, 18.957], [1.467, 6.808, 20.903], [2.397, 3.451, 13.491], [10.491, 3.305, 22.298], [0.228, 5.492, 18.932], [7.832, 8.557, 21.199], [1.147, 8.555, 22.72], [2.785, 8.432, 19.099], [2.112, 4.848, 14.156], [9.153, 7.677, 11.148], [1.649, 9.023, 18.225], [4.451, 1.709, 15.395], [2.793, 1.693, 19.041], [1.904, 5.968, 12.664], [8.824, 0.818, 15.552], [9.957, 6.39, 11.705], [9.279, 10.424, 14.234], [5.176, 0.49, 16.561], [9.035, 6.136, 12.912], [3.252, 8.387, 14.827], [0.138, 6.825, 16.762], [7.842, 2.029, 15.34], [5.302, 1.495, 18.873], [5.683, 3.166, 16.954], [1.475, 2.698, 12.192], [3.413, 6.109, 12.96]]}, "structure_after_r2SCAN": {"cell_angstrom": [10.5, 10.5, 28.0], "elements": "Si O Si O O O O O O Si O O Si O O O Si O O O Si O O O Si O O O O O Si O Si Si Si Si Si Si O O O O O Si Si O O O Si O O Si O Si Si O O Si O Si O O O O Si O O O O O Si O O Hf O O O O O O O O Hf Hf O Hf O O Hf O O O O O O O O O Hf Hf Hf Hf Hf Hf Hf O Hf O O O O O Hf Hf Hf Hf O O O Hf O O O Hf O O O Hf O O O O O Hf Hf O O O O Hf O Hf O O Be Be Be Ti O O Be O O O Be O O O O O Ti Be", "tags": "001010011000010001111111000001010000111000110110110101100110010001101110211221221112112121212112221212111221111211212211222211222212122112121221111111111111111111", "positions_angstrom": [[4.132, 8.754, 5.977], [2.688, 8.373, 5.275], [8.414, 9.789, 12.85], [7.721, 10.191, 6.338], [9.272, 8.846, 11.909], [3.812, 10.216, 6.585], [1.936, 1.716, 6.096], [4.17, 2.802, 10.28], [4.323, 0.045, 10.102], [5.612, 3.394, 6.689], [0.353, 2.418, 8.185], [10.269, 0.332, 6.691], [8.254, 7.881, 8.512], [9.173, 2.617, 10.408], [8.756, 3.938, 7.948], [3.432, 5.638, 8.395], [9.342, 2.672, 8.779], [2.199, 1.366, 10.932], [5.77, 8.517, 10.718], [6.639, 2.361, 10.59], [4.262, 9.05, 10.712], [5.951, 4.902, 10.328], [7.98, 3.189, 12.746], [1.378, 6.299, 9.95], [0.407, 1.832, 6.647], [3.043, 1.366, 8.365], [9.001, 9.326, 8.495], [4.945, 4.82, 6.266], [0.233, 7.231, 5.597], [3.56, 9.217, 12.18], [9.237, 6.753, 6.035], [3.367, 7.986, 9.848], [8.638, 3.799, 6.321], [2.546, 6.866, 9.02], [3.883, 5.871, 6.84], [1.753, 7.31, 6.123], [0.938, 5.633, 11.333], [7.226, 3.144, 14.21], [2.538, 10.201, 17.205], [9.83, 2.774, 5.82], [2.514, 5.866, 5.945], [5.71, 3.415, 8.293], [0.448, 1.081, 15.536], [3.071, 9.626, 13.645], [7.04, 8.724, 6.119], [0.314, 1.69, 12.954], [3.525, 5.724, 14.352], [8.46, 1.379, 8.301], [5.624, 3.404, 9.89], [7.952, 0.639, 12.052], [4.424, 7.41, 6.865], [10.257, 5.681, 15.497], [5.634, 8.903, 5.315], [0.431, 0.508, 14.017], [7.974, 2.162, 11.452], [9.16, 6.843, 7.658], [8.917, 5.226, 5.607], [3.446, 1.384, 9.919], [8.122, 7.307, 10.01], [3.354, 1.25, 6.796], [6.888, 8.104, 7.641], [7.558, 6.389, 12.685], [7.098, 3.296, 6.024], [4.581, 2.198, 6.285], [8.854, 0.055, 7.451], [3.649, 0.544, 14.186], [5.704, 2.576, 14.054], [1.863, 7.658, 7.742], [1.454, 9.827, 13.676], [0.798, 4.046, 11.188], [3.968, 7.004, 15.223], [8.114, 7.74, 5.372], [9.402, 1.58, 22.452], [7.033, 1.485, 17.266], [8.361, 5.262, 18.813], [6.593, 1.577, 22.502], [9.403, 5.082, 22.45], [8.335, 8.568, 18.871], [1.663, 3.329, 20.691], [4.158, 8.578, 22.453], [5.559, 7.044, 15.372], [10.589, 1.522, 18.335], [4.562, 6.952, 18.461], [10.697, 10.327, 22.079], [8.161, 3.097, 17.66], [4.432, 3.231, 18.286], [4.153, 1.585, 22.448], [5.643, 5.287, 18.165], [8.03, 1.579, 20.979], [5.436, 8.676, 18.184], [4.194, 6.828, 20.493], [8.017, 6.796, 16.588], [9.409, 8.58, 22.453], [4.68, 6.566, 12.204], [7.224, 4.643, 14.894], [4.15, 5.082, 22.454], [6.592, 5.078, 22.504], [4.188, 3.336, 20.493], [7.28, 4.779, 17.007], [5.447, 6.829, 22.079], [7.37, 7.099, 14.652], [2.782, 5.08, 20.977], [9.926, 3.635, 18.416], [9.439, 7.005, 18.243], [6.249, 6.637, 11.164], [6.913, 3.329, 20.69], [10.7, 6.829, 22.075], [9.424, 6.262, 14.26], [7.405, 8.916, 13.797], [8.011, 1.105, 18.963], [0.346, 8.785, 18.199], [9.439, 3.328, 20.496], [1.762, 5.422, 17.305], [1.689, 1.574, 17.121], [8.03, 5.079, 20.979], [4.321, 10.307, 18.31], [9.442, 10.327, 20.495], [1.344, 5.08, 22.5], [9.488, 4.635, 16.458], [9.431, 10.265, 18.415], [1.343, 1.578, 22.506], [6.599, 8.58, 22.505], [6.916, 10.328, 20.687], [5.442, 3.329, 22.077], [1.197, 5.016, 15.154], [8.479, 0.084, 16.649], [6.918, 6.83, 20.692], [5.45, 10.327, 22.077], [1.666, 10.329, 20.691], [4.193, 10.326, 20.496], [1.225, 3.533, 17.397], [9.443, 6.83, 20.493], [3.36, 6.757, 16.736], [2.785, 8.58, 20.979], [2.779, 1.58, 20.98], [3.416, 2.59, 16.444], [3.147, 5.051, 18.751], [1.669, 6.831, 20.685], [2.529, 3.412, 13.345], [10.693, 3.328, 22.079], [0.396, 5.499, 18.729], [8.035, 8.579, 20.98], [1.35, 8.578, 22.502], [2.963, 8.46, 18.881], [2.217, 4.815, 13.981], [9.194, 7.602, 11.105], [1.832, 9.03, 17.98], [4.582, 1.727, 15.218], [2.966, 1.701, 18.829], [1.946, 5.921, 12.564], [8.907, 0.799, 15.362], [9.956, 6.277, 11.627], [9.391, 10.4, 14.085], [5.316, 0.508, 16.364], [9.026, 6.006, 12.808], [3.401, 8.393, 14.646], [0.29, 6.831, 16.548], [7.961, 2.029, 15.17], [5.469, 1.51, 18.678], [5.842, 3.18, 16.764], [1.579, 2.658, 12.07], [3.448, 6.153, 12.83]]}, "run_times": ["melt and quench of 2 cells with the learned potential PET-MAD, 64 runs (162 atoms): 3,351 to 7,059 s each on 4 vCPUs (AMD EPYC).", "r²SCAN relaxation, 128 runs (162 atoms): 124 to 1,234 s each on 16 vCPUs (AMD EPYC, Intel Xeon).", "HSE06 single point, 4 runs (162 atoms): 381 to 1,154 s each on 16 vCPUs (AMD EPYC, Intel Xeon)."]}